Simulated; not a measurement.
{"formula": "CsRbPaO4", "space_group": "I4mm", "property": "magnetic ground state among collinear orders", "method": {"name": "r²SCAN", "program": "dft", "known_error": "On oxides and halides that come out as metals without a U in our tests, it told rightly whether a magnet has a net moment or is an antiferromagnet in 25 of 44, and gave moments to 32 of 38 that have no magnetic order. Its competing phases and elements may have used any of our builds. Put on one zero, their energies agreed within 0.13 meV per atom in nine of ten, but about one magnetic run in fifty ended in another state."}, "notes": ["The moments are spins alone, and a site's is that within a sphere whose radius is about 0.4 of its atom's shortest bond.", "A label such as O1 counts that element's sites, in the structure's order.", "The values with spin–orbit coupling rest on a further run, with no atom moved and the spins started along c. All the others leave it out.", "Few compounds of Pa have been made, so a missing competing phase is likelier than usual.", "Without a U, r²SCAN can turn an insulating oxide or halide with moments into a metal.", "r²SCAN can give a metal moments that are too large, or that the real one lacks, and can choose the wrong order."], "caution": "Some of these results are doubtful; see the notes after them.", "values": {"magnetic_order": "antiferromagnetic", "kind_of_order_is_decided_in_this_method": false, "net_moment_μB_per_formula_unit": 0.0, "site_moments_μB": {"Pa": [0.11, -0.11], "O1": [0.26, -0.26], "O2": [0.27, -0.27], "O3": [0.13, -0.13]}, "with_spin_orbit": {"sizes_of_spin_moments_μB": {"O": 0.0}}, "without_it_on_the_same_k_points": {"sizes_of_spin_moments_μB": {"O": {"from": 0.14, "to": 0.27}}}, "list_of_orders": [{"order": "the ground state's order (spins opposed in none of the O1–O1 pairs at 4.46 Å and all of the O1–O2 pairs at 4.52 Å)", "energy_meV_per_magnetic_atom": -0.5}, {"order": "parallel spins", "energy_meV_per_magnetic_atom": 0}, {"order": "spins opposed in all of the O1–O1 pairs at 4.46 Å and half of the O1–O2 pairs at 4.52 Å", "energy_meV_per_magnetic_atom": 2.8}]}, "structure": {"cell": {"a": 4.457, "c": 14.525}, "sites": [["Cs", "2a", 0, 0, 0], ["Rb", "2a", 0, 0, 0.3064], ["Pa", "2a", 0, 0, 0.6589], ["O", "2a", 0, 0, 0.5205], ["O", "2a", 0, 0, 0.797], ["O", "4b", 0, 0.5, 0.1607]], "relaxed_in": "r²SCAN", "starting_structure": "a calculated one from the Alexandria database"}, "ground_state": {"method": "r²SCAN", "program": "dft", "energy_above_hull_meV_per_atom": 68}, "notes_on_the_results": {"notes": ["By their coarse meshes of k-points, the list's energies can be several meV off.", "The magnetic order is undecided, since the lowest states are too close to rank with confidence. One of them has a net moment of 1.0 μB per formula unit, and the values are for another. Spins are parallel out to 4.46 Å, and opposed in all of the O1–O2 pairs at 4.52 Å and in none at 6.00 Å. The spins form alternating (100) layers, 2.2 Å apart.", "This is the lowest state found from nine collinear starts. The list's distances and energies, per magnetic atom, are from rougher runs with fewer k-points, on the structure relaxed from parallel spins. With the full k-points, and relaxed only where that promised a gain, this state lies 0.4 meV per magnetic atom below parallel spins. Relaxing this order promised next to no gain, so its structure is the one to which the parallel start relaxed. The list leaves out further states, from +3.1 up. The atoms that count as magnetic here are half of the O.", "Spin–orbit coupling takes the ground state's density of states at the Fermi level from 0.23 to 0.52 per eV per atom. So large a change may come from a sharp peak, and is then unreliable.", "The moments vanish in a run with spin–orbit coupling, so the magnetic order that is given may exist only without it."]}}